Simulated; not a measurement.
{"material": "K on CdS(10-10)", "family": "semiconductors under one contact", "design": {"semiconductor": "CdS", "face": "(10-10)", "contact": "K"}, "name": "K on CdS(10-10)", "semiconductor": "CdS", "semiconductor_face": "(10-10)", "contact": "K", "contact_structure": "bcc", "contact_space_group": "Im-3m", "spin": "none, so any magnetic order is left out", "terminating_element": null, "segregated_element": null, "method": "Periodic cells of alternating semiconductor and contact, each with two interfaces and its own orientation of the contact, which takes the strain. The learned potential PET-MAD chose each cell's endings and arrangement. Our DFT code then relaxed all but the semiconductor's middle in r²SCAN (PAW, 480 eV). A barrier joins r²SCAN's Fermi level to the bulk's HSE06 band edges through the electrostatic potential in that middle, with spin–orbit coupling in the valence edge. It and the interface energy are means of the cell's two interfaces. The interface energy is against the bulk semiconductor and the strained contact, whose strain energy is the learned potential's, at the chemical potentials given, which are in the middle of any range that is left free, and against the pure element for any added atoms. That with no reservoir has each cell at the potentials that favour it least, of those that the two crystals allow. A relaxation has settled once its forces are under 0.12 eV/Å and the next step promises under 0.03 eV, or once they are under 0.35 eV/Å and two steps have gained under 0.03 eV.", "check_against_measurements": {"summary": "The calculated electron barriers were compared with 84 published values, for cleanly laid metals and a few silicides on 16 semiconductors, and their difference between two semiconductors under one contact was 0.42 eV off (root mean square), or 0.38 eV without two partly finished cases. Diamond, SiC, GaN and ZnO were then set aside, as their barriers had been 0.6 to 1.2 eV off in separate checks of changing the contact, and on the other eleven it was 0.30 eV off, against 0.58 eV for predicting none, with barriers that were 0.16 eV too low on average, and nearly 0.4 eV on ZnS, ZnTe and CdTe. The difference between two contacts on one III–V crystal was worse than predicting none, and so was that between two nitrides or other such compounds on Si or Ge. On Ge, counting a later comparison, six of the seven contacts that were calculated under 0.35 eV measure 0.49 to 0.60. The ordered alloys, InAs, GaSb, AlSb, AlP, BP, BAs, BeTe, CdSe, the polar faces of CdS, compound contacts on any of these but Si and Ge, hole barriers, interface energies and the effect of changing the face are unchecked.", "properties": {"electron barrier": {"bar": "missed, with an error in a change of 0.42 eV, against a bar of 0.40 and 1.50 for predicting no change, once two partly finished cases are counted", "least_change_taken_as_resolved": "0.45 eV"}}, "failed": {"a barrier's change between two contacts on one III–V crystal": "an error in a change of 0.22 eV, against a bar of 0.40 and 0.17 for predicting no change", "a barrier's change between two nitrides or other such compounds on Si or Ge": "an error in a change of 0.36 eV, against a bar of 0.40 and 0.26 for predicting no change"}}, "notes": ["every interface is clean and at 0 K; the search lets the outer 3 to 4 Å of each crystal mix, which for a reactive metal can take up most or all of the contact, as that may be only 11 Å thick", "the search is short and can miss the lowest arrangement, and the barriers have no image lowering or band bending", "the k-mesh is shifted to leave out the zone's centre, so states at a band's very edge aren't sampled; a negative barrier means that the Fermi level lies in the band, and its size is rough", "VASP supplied the band edges' small steps from the k-mesh to the true extrema, and the spin–orbit shift"], "caution": "Some of these results are doubtful; see the notes after them.", "electron_barrier_eV": -0.43, "hole_barrier_eV": 2.6, "hse06_band_gap_eV": 2.16, "interface_energy_J_per_m2": -1.88, "interface_energy_with_no_reservoir_J_per_m2": -1.42, "values_are": "means over the cells", "cells_without_a_result": 0, "barrier_standard_error_eV": 0.23, "barrier_standard_error_is": "from the difference between a cell's two interfaces", "chemical_potentials_against_the_elements_eV": {"Cd": -0.81, "S": -0.81, "K": 0.0}, "cells": [{"contact_face": "(100)", "contact_strains_percent": [5.9, -6.5], "area_angstrom2": 113.1, "formula": "Cd53K24S61", "electron_barrier_eV": -0.43, "hole_barrier_eV": 2.6, "interface_energy_J_per_m2": -1.88, "rough_electron_barriers_at_the_semiconductors_upper_and_lower_faces_from_the_field_in_its_middle_eV": [-0.2, -0.66], "depth_of_the_deepest_atom_whose_bonding_differs_from_the_bulks_angstrom": 4.7, "k_mesh": [4, 2, 1], "largest_force_eV_per_angstrom": 0.085, "relaxation_settled": true, "thickest_mixed_layer_angstrom": 6.5, "contact_atoms": 24, "contact_atoms_over_3.6_angstrom_from_the_semiconductors": 0, "structure_from_the_learned_potential": {"lattice_angstrom": [[4.17, 6.778, 0.0], [-12.511, 6.778, 0.0], [3.935, 3.289, 34.24]], "species": ["Cd", "K", "S", "S", "S", "K", "S", "K", "K", "S", "K", "K", "K", "K", "Cd", "S", "S", "S", "Cd", "S", "Cd", "Cd", "S", "S", "Cd", "Cd", "S", "Cd", "S", "Cd", "S", "S", "S", "S", "Cd", "Cd", "Cd", "Cd", "Cd", "S", "Cd", "S", "Cd", "S", "Cd", "S", "Cd", "S", "Cd", "S", "Cd", "S", "Cd", "S", "Cd", "S", "Cd", "S", "Cd", "S", "Cd", "S", "Cd", "S", "Cd", "S", "Cd", "S", "Cd", "S", "Cd", "S", "Cd", "S", "Cd", "S", "Cd", "S", "Cd", "S", "Cd", "S", "Cd", "S", "Cd", "S", "Cd", "S", "Cd", "S", "Cd", "S", "Cd", "S", "Cd", "S", "Cd", "S", "Cd", "S", "Cd", "S", "Cd", "Cd", "S", "Cd", "Cd", "S", "S", "S", "Cd", "K", "K", "S", "K", "Cd", "S", "S", "K", "K", "S", "S", "K", "K", "K", "Cd", "S", "Cd", "S", "S", "K", "K", "K", "K", "K", "K", "K", "K"], "cartesian_positions_angstrom": [[-0.705, 9.111, -18.034], [-5.417, 5.511, -16.503], [0.5, 5.178, -15.941], [-8.187, 4.854, -15.643], [-3.033, 3.122, -16.272], [-0.518, 2.784, -14.355], [4.173, 6.674, -14.086], [-6.12, 10.587, -13.691], [2.421, 4.24, -13.802], [-4.482, 7.459, -14.037], [-2.349, 9.757, -13.705], [-2.316, 5.28, -14.046], [0.99, 7.586, -14.108], [-7.385, 6.695, -13.304], [-8.289, 13.174, -11.605], [0.02, 4.09, -11.563], [-8.296, 10.589, -11.418], [-4.156, 4.041, -11.691], [-4.239, 6.646, -11.637], [-4.143, 10.91, -11.299], [-0.012, 6.374, -10.634], [-8.457, 6.345, -10.193], [2.169, 7.5, -10.359], [-10.63, 7.474, -10.164], [-2.141, 3.313, -10.307], [-10.425, 10.031, -10.169], [-2.16, 7.549, -10.346], [-6.099, 3.371, -10.172], [-6.215, 7.441, -10.186], [-6.249, 10.001, -10.058], [2.08, 4.204, -7.844], [-2.094, 4.181, -7.929], [-6.252, 10.964, -7.748], [-6.213, 4.16, -7.8], [2.115, 6.762, -7.841], [-2.118, 6.737, -7.838], [-10.548, 6.73, -7.659], [-6.183, 6.698, -7.68], [-4.114, 3.343, -6.573], [-0.004, 7.566, -6.695], [-0.024, 3.454, -6.606], [-0.073, 0.889, -6.6], [-4.142, 10.166, -6.571], [-4.128, 7.616, -6.623], [-8.373, 10.136, -6.572], [-8.354, 7.575, -6.677], [0.0, 6.781, -4.214], [0.0, 4.226, -4.214], [0.0, 0.003, -4.214], [-8.341, 11.004, -4.214], [-4.17, 6.781, -4.214], [-4.17, 4.226, -4.214], [-8.341, 6.781, -4.214], [-4.17, 11.004, -4.214], [-2.085, 3.392, -3.01], [2.085, 7.615, -3.01], [2.085, 3.392, -3.01], [-10.426, 7.615, -3.01], [-6.256, 3.392, -3.01], [-2.085, 7.615, -3.01], [-6.256, 10.169, -3.01], [-6.256, 7.615, -3.01], [2.085, 6.781, -0.602], [2.085, 4.226, -0.602], [-10.426, 6.781, -0.602], [-6.256, 11.004, -0.602], [-2.085, 6.781, -0.602], [-2.085, 4.226, -0.602], [-6.256, 6.781, -0.602], [-6.256, 4.226, -0.602], [0.0, 3.392, 0.602], [0.0, 0.837, 0.602], [-8.341, 10.169, 0.602], [-8.341, 7.615, 0.602], [-4.17, 3.392, 0.602], [0.0, 7.615, 0.602], [-4.17, 10.169, 0.602], [-4.17, 7.615, 0.602], [0.0, 0.003, 3.01], [-8.341, 11.004, 3.01], [-8.341, 6.781, 3.01], [-4.17, 11.004, 3.01], [0.0, 6.781, 3.01], [0.0, 4.226, 3.01], [-4.17, 6.781, 3.01], [-4.17, 4.226, 3.01], [2.085, 3.392, 4.214], [-10.426, 7.615, 4.214], [-6.256, 10.169, 4.214], [-6.256, 7.615, 4.214], [-2.085, 3.392, 4.214], [2.085, 7.615, 4.214], [-6.256, 3.392, 4.214], [-2.085, 7.615, 4.214], [-10.46, 6.814, 6.58], [-6.23, 10.965, 6.671], [-6.245, 6.688, 6.534], [-6.185, 4.144, 6.594], [2.048, 6.811, 6.594], [2.08, 4.127, 6.775], [-2.045, 6.752, 6.559], [-2.195, 4.145, 6.681], [-0.183, 3.113, 7.739], [-4.105, 10.015, 7.753], [-4.181, 7.455, 7.778], [-8.181, 9.86, 7.829], [-4.274, 3.272, 8.042], [-8.319, 7.384, 7.876], [-0.032, 0.596, 7.996], [0.008, 7.457, 7.958], [2.018, 4.699, 9.356], [-10.082, 5.59, 9.678], [-2.296, 6.306, 9.9], [-0.161, 4.048, 10.238], [-6.096, 6.553, 10.093], [-3.06, 10.082, 10.239], [-8.429, 10.636, 10.377], [-4.432, 3.795, 10.579], [-2.153, 1.51, 10.318], [1.71, 2.332, 12.027], [-3.776, 8.601, 12.381], [-8.826, 6.382, 12.528], [-6.945, 8.937, 12.702], [-7.78, 12.429, 12.854], [-0.787, 8.865, 13.233], [-7.73, 4.24, 13.143], [2.598, 7.989, 13.53], [1.272, 5.69, 13.826], [-7.222, 10.644, 15.355], [-6.429, 4.135, 15.313], [-8.883, 6.085, 15.61], [-4.506, 8.662, 15.479], [-1.914, 4.257, 12.868], [3.731, 6.432, 16.164], [2.265, 3.41, 16.772], [-6.351, 10.224, 18.184], [-4.539, 5.418, 17.361], [2.061, 9.084, 16.43]]}, "structure_relaxed_in_r2scan": {"lattice_angstrom": [[4.17, 6.778, 0.0], [-12.511, 6.778, 0.0], [3.95, 3.317, 34.256]], "species": ["Cd", "K", "S", "S", "S", "K", "S", "K", "K", "S", "K", "K", "K", "K", "Cd", "S", "S", "S", "Cd", "S", "Cd", "Cd", "S", "S", "Cd", "Cd", "S", "Cd", "S", "Cd", "S", "S", "S", "S", "Cd", "Cd", "Cd", "Cd", "Cd", "S", "Cd", "S", "Cd", "S", "Cd", "S", "Cd", "S", "Cd", "S", "Cd", "S", "Cd", "S", "Cd", "S", "Cd", "S", "Cd", "S", "Cd", "S", "Cd", "S", "Cd", "S", "Cd", "S", "Cd", "S", "Cd", "S", "Cd", "S", "Cd", "S", "Cd", "S", "Cd", "S", "Cd", "S", "Cd", "S", "Cd", "S", "Cd", "S", "Cd", "S", "Cd", "S", "Cd", "S", "Cd", "S", "Cd", "S", "Cd", "S", "Cd", "S", "Cd", "Cd", "S", "Cd", "Cd", "S", "S", "S", "Cd", "K", "K", "S", "K", "Cd", "S", "S", "K", "K", "S", "S", "K", "K", "K", "Cd", "S", "Cd", "S", "S", "K", "K", "K", "K", "K", "K", "K", "K"], "cartesian_positions_angstrom": [[-0.664, 9.167, -18.086], [-5.411, 5.512, -16.506], [0.465, 5.189, -15.947], [-8.168, 4.849, -15.647], [-3.027, 3.097, -16.311], [-0.516, 2.767, -14.361], [4.155, 6.651, -14.133], [-6.104, 10.576, -13.706], [2.441, 4.204, -13.856], [-4.475, 7.456, -14.07], [-2.357, 9.746, -13.708], [-2.317, 5.27, -14.068], [0.978, 7.573, -14.086], [-7.404, 6.729, -13.306], [-8.287, 13.168, -11.642], [0.02, 4.095, -11.592], [-8.29, 10.587, -11.439], [-4.156, 4.036, -11.713], [-4.246, 6.651, -11.66], [-4.136, 10.921, -11.305], [-0.013, 6.379, -10.633], [-8.45, 6.335, -10.14], [2.185, 7.502, -10.373], [-10.637, 7.486, -10.185], [-2.13, 3.309, -10.328], [-10.434, 10.04, -10.194], [-2.175, 7.564, -10.359], [-6.101, 3.373, -10.18], [-6.204, 7.46, -10.194], [-6.237, 10.018, -10.072], [2.079, 4.208, -7.846], [-2.099, 4.189, -7.932], [-6.262, 10.97, -7.741], [-6.204, 4.171, -7.793], [2.118, 6.768, -7.868], [-2.124, 6.751, -7.868], [-10.565, 6.746, -7.696], [-6.174, 6.718, -7.706], [-4.11, 3.329, -6.585], [-0.004, 7.556, -6.683], [-0.026, 3.458, -6.625], [-0.08, 0.894, -6.586], [-4.142, 10.174, -6.59], [-4.125, 7.625, -6.608], [-8.38, 10.115, -6.585], [-8.36, 7.561, -6.668], [0.0, 6.781, -4.214], [0.0, 4.226, -4.214], [0.0, 0.003, -4.214], [-8.341, 11.004, -4.214], [-4.17, 6.781, -4.214], [-4.17, 4.226, -4.214], [-8.341, 6.781, -4.214], [-4.17, 11.004, -4.214], [-2.085, 3.392, -3.01], [2.085, 7.615, -3.01], [2.085, 3.392, -3.01], [-10.426, 7.615, -3.01], [-6.256, 3.392, -3.01], [-2.085, 7.615, -3.01], [-6.256, 10.169, -3.01], [-6.256, 7.615, -3.01], [2.085, 6.781, -0.602], [2.085, 4.226, -0.602], [-10.426, 6.781, -0.602], [-6.256, 11.004, -0.602], [-2.085, 6.781, -0.602], [-2.085, 4.226, -0.602], [-6.256, 6.781, -0.602], [-6.256, 4.226, -0.602], [0.0, 3.392, 0.602], [0.0, 0.837, 0.602], [-8.341, 10.169, 0.602], [-8.341, 7.615, 0.602], [-4.17, 3.392, 0.602], [0.0, 7.615, 0.602], [-4.17, 10.169, 0.602], [-4.17, 7.615, 0.602], [0.0, 0.003, 3.01], [-8.341, 11.004, 3.01], [-8.341, 6.781, 3.01], [-4.17, 11.004, 3.01], [0.0, 6.781, 3.01], [0.0, 4.226, 3.01], [-4.17, 6.781, 3.01], [-4.17, 4.226, 3.01], [2.085, 3.392, 4.214], [-10.426, 7.615, 4.214], [-6.256, 10.169, 4.214], [-6.256, 7.615, 4.214], [-2.085, 3.392, 4.214], [2.085, 7.615, 4.214], [-6.256, 3.392, 4.214], [-2.085, 7.615, 4.214], [-10.468, 6.806, 6.584], [-6.233, 10.972, 6.667], [-6.243, 6.688, 6.541], [-6.206, 4.149, 6.582], [2.059, 6.794, 6.61], [2.079, 4.134, 6.764], [-2.05, 6.754, 6.566], [-2.202, 4.15, 6.68], [-0.166, 3.145, 7.752], [-4.115, 10.044, 7.834], [-4.181, 7.457, 7.776], [-8.196, 9.876, 7.836], [-4.3, 3.277, 8.025], [-8.322, 7.393, 7.856], [-0.029, 0.621, 8.006], [0.006, 7.465, 7.961], [2.023, 4.75, 9.419], [-10.093, 5.623, 9.698], [-2.309, 6.289, 9.904], [-0.172, 4.051, 10.249], [-6.125, 6.595, 10.108], [-3.004, 10.046, 10.278], [-8.412, 10.622, 10.369], [-4.504, 3.796, 10.566], [-2.165, 1.539, 10.329], [1.706, 2.356, 12.081], [-3.765, 8.612, 12.343], [-8.811, 6.39, 12.504], [-6.94, 8.946, 12.719], [-7.807, 12.423, 12.863], [-0.789, 8.837, 13.266], [-7.714, 4.265, 13.153], [2.562, 7.969, 13.528], [1.233, 5.681, 13.866], [-7.176, 10.66, 15.347], [-6.392, 4.133, 15.287], [-8.885, 6.079, 15.644], [-4.482, 8.659, 15.484], [-1.955, 4.272, 12.899], [3.737, 6.439, 16.179], [2.327, 3.398, 16.848], [-6.326, 10.224, 18.19], [-4.536, 5.451, 17.367], [2.07, 9.117, 16.439]]}}], "notes_on_the_results": {"notes": ["in cell 1 the two interfaces together are rich in the semiconductor's anions, as the search could choose among a face's endings and add atoms; a real contact with fewer to draw on could have another barrier", "in cell 1 none of the contact's atoms is clear of the semiconductor's, so the Fermi level is the reacted layer's, which needn't be a metal", "at electron barriers under 0.18 eV the Fermi level is inside r²SCAN's own conduction band, whose electrons may hold the barrier up", "in its cell the two crystals have mixed, so the interface isn't abrupt: the barrier there is that of the mixed layer found, and not of the contact's own crystal and face, and the interface energy includes the heat of that reaction, as far as this thin cell and short search let it go", "the search could add or remove atoms at the chemical potentials given, as if from a reservoir, and the interface energy includes what that gained; had the two crystals been their only source, with pure elements left over, the same cells would give −1.42 J/m², or less if those elements reacted in turn", "in cell 1 the thin contact has sheared, changed its structure or lost its order, as most atoms in its middle have left its crystal's sites, and the interface energy includes what that gained", "the calculated gap is 0.2 to 0.4 eV narrower than the measured one"]}, "run_times": ["structure search with the learned potential PET-MAD (138 atoms): 971 s on 16 vCPUs (AMD EPYC).", "r²SCAN relaxation in our DFT code (138 atoms): 229 s on 16 vCPUs (Intel Xeon).", "r²SCAN single point in our DFT code (138 atoms): 535 s on 16 vCPUs (AMD EPYC)."]}